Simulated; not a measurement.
{"fragment": "PtI2", "formula": "PtI2", "face": "Pt(111)", "about": "Part of a network of reactions for the thermal atomic layer deposition of Pt on itself. The slab was cut from the crystal at rev-vdW-DF2's lattice (a = 3.954 Å), and is 6.8 Å thick, with its lowest 50% of atoms held. In rev-vdW-DF2's tests of this slab with Cl, CO and an adatom, a finer k-mesh than the energies' moved an energy of adsorption by up to 0.02 eV (1.5%), a wider cell (where the site was the same) by 0.03 eV (1.7%), and more held layers by 0.04 eV (2.7%), where the percentages are of those energies' mean size.", "method": "Plane-wave PAW DFT. rev-vdW-DF2 made the structures and vibrations, from starts that learned potentials proposed, and r²SCAN+rVV10, optB88-vdW and RPBE are single points on those structures. optB88-vdW is close kin to rev-vdW-DF2, so their agreement shows little, and RPBE has no dispersion, so it binds large fragments too weakly. A star marks what is adsorbed. Each fragment is alone in its cell on a clean face, where a film that grows is crowded and rough. Energies are electronic, with no zero-point energy unless they say so. The slab is Pt76, with its lowest 38 atoms held, in a cell of 1.29 nm² by 22.5 Å, with a dipole correction. Its k-mesh is 2×2 shifted for structures and 3×3 shifted for energies, which are extrapolated from a Gaussian smearing of 0.2 eV. Each energy had a search for lower electronic states. rev-vdW-DF2's also tested for a magnet, and the other methods have spin only where it found one. Free molecules and solids were relaxed in rev-vdW-DF2 too, in cells and meshes of their own, and each method has one cutoff for them and the slab. Atoms count as bonded within 1.22 times the sum of their covalent radii plus 0.1 Å, and hollows of different stacking aren't told apart. Wavenumbers are with the slab held still, so by the reduced mass the stretch of a bond to one of its atoms is too low, by up to about half where that atom is much the lighter.", "search": "The learned potential PET-MAD relaxed 112 starts, which were made by docking it at random sites. It then tried 64 changes to the lowest. Another learned potential relaxed 144 more starts. DFT relaxed 5 of the proposed structures.", "known_errors": ["Against 9 binding energies of H, O and small molecules on Ru, Rh and Ir, derived from measurements, the mean absolute error was 0.33 eV (29% of the mean size) in rev-vdW-DF2, 0.49 (43%) in r²SCAN+rVV10, 0.33 (29%) in optB88-vdW and 0.29 (25%) in RPBE. In rev-vdW-DF2, all of them were too strong. RPBE's error is mostly that of NH₃ and two alkanes, which it binds too weakly or not at all. In rev-vdW-DF2, 7 differences between them of over 0.2 eV (0.61 on average) were 25% off, and 100% had the right sign. So rev-vdW-DF2 missed our pass mark (0.2 eV and 25%, with differences under 50% off and 85% right in sign). Trends between faces are barely tested. No measured case had a halogen, a precursor or a large ligand, or was on Mo or a compound.", "In all 26 whole reactions that were checked against tabulated enthalpies (of metal halides, carbonyls and RuO₄), all four methods put the way from the gaseous precursor to the film too far uphill, by a mean 1.6 to 1.9 eV a molecule (47% to 57% of the mean size). Their spread doesn't show this error, and how it's shared among the steps is unknown.", "A random 75 early fragments were searched again, about three times as hard and from another seed. In rev-vdW-DF2 that found a state over 0.1 eV lower (3% of a mean formation energy) in 6 of them, by at most 0.8 eV. The larger ones among them had had about 50 to 65 starts on PET-MAD, where later ones have 112."], "adsorption_energy_eV": {"reaction": "PtI2(g) → PtI2*", "unpaired_electrons_in_the_gas": 2, "rev-vdW-DF2": -4.43, "r²SCAN+rVV10": -4.96, "optB88-vdW": -4.33, "RPBE": -2.71, "range": "2.25 eV, 55% of their mean size (0.63 eV without RPBE)", "signs": "agree"}, "formation_energy_eV": {"reaction": "Pt(solid) + 2 HI(g) → PtI2* + H2(g)", "rev-vdW-DF2": -2.67, "r²SCAN+rVV10": -3.08, "optB88-vdW": -2.72, "RPBE": -1.59, "range": "1.49 eV, 59% of their mean size (0.41 eV without RPBE)", "signs": "agree"}, "desorption": {"about": "Whole, by detailed balance with an ideal gas, assuming that every collision sticks with no barrier, on 15 sites a nm². It may react sooner. The adsorbate's atoms vibrate harmonically on a rigid slab, with imaginary modes and those under 50 cm⁻¹ raised to that, which understates the entropy of what is loosely bound.", "°C": [200, 300, 400], "rev-vdW-DF2_zero_point_change_on_adsorbing_eV": 0.02, "free_energy_of_adsorption_at_10_Pa_eV": {"rev-vdW-DF2": [-3.06, -2.79, -2.51], "r²SCAN+rVV10": [-3.59, -3.32, -3.05], "optB88-vdW": [-2.96, -2.69, -2.41], "RPBE": [-1.35, -1.07, -0.8]}, "log10_rate_constant_per_s": {"rev-vdW-DF2": [-29.0, -21.0, -15.3], "r²SCAN+rVV10": [-34.7, -25.7, -19.3], "optB88-vdW": [-28.0, -20.1, -14.6], "RPBE": [-10.7, -5.9, -2.5], "range": [24.0, 19.8, 16.8], "range_without_RPBE": [6.7, 5.6, 4.7]}}, "in_rev-vdW-DF2": {"bonded": "Pt to 3 Pt; I to 1 Pt (×2)", "bonds_to_the_slab_Å": {"Pt1–Pt(s)": [2.6, 2.64, 2.64], "I2–Pt(s)": [2.67], "I3–Pt(s)": [2.67]}, "own_bonds_Å": {"Pt1–I2": 2.62, "Pt1–I3": 2.62}, "bader_charge_e": 0.13, "bader_charges_e": {"Pt1": -0.07, "I2": 0.1, "I3": 0.1}, "work_function_eV": {"clean": 5.95, "with_it": 5.42}, "d_band_centre_of_the_bonded_atoms_when_clean_eV": -2.18, "largest_move_of_a_slab_atom_Å": 0.19, "wavenumbers_cm-1": "26 29 54 76 104 106 124 134 158", "poses_and_their_eV_above_it_on_the_structures_mesh": [["Pt to 3 Pt; I to 1 Pt; I to 3 Pt", 0.0], ["Pt to 3 Pt; I to 1 Pt (×2)", 0.0], ["Pt to 3 Pt; I to 1 Pt (×2)", 0.08]], "structure_Å": "Pt1 0.00 0.00 1.96; I2 1.27 2.18 2.69; I3 -2.45 -0.58 2.69; Pt(s) -0.53 -1.70 0.01; Pt(s) -0.94 1.27 -0.11; Pt(s) 1.78 0.01 0.01; Pt(s) 1.40 2.85 0.11; Pt(s) -3.12 -0.51 0.11"}, "run_times": ["a search for a fragment's poses with the learned potential PET-MAD (79 atoms): 320 s on 16 vCPUs (Intel Xeon).", "relaxations with a learned potential, and not DFT (79 atoms): 18 s on one shared H100.", "rev-vdW-DF2 relaxation of a slab, 6 runs (76 to 79 atoms): 85 to 568 s each on 16 vCPUs (AMD EPYC, Intel Xeon).", "rev-vdW-DF2 single point on a slab, with a search for lower electronic states, 4 runs (76 to 79 atoms): 46 to 523 s each on 16 vCPUs (AMD EPYC, Intel Xeon).", "r²SCAN+rVV10 single point on a slab, with a search for lower electronic states, 2 runs (76 to 79 atoms): 208 to 580 s each on 16 vCPUs (AMD EPYC, Intel Xeon).", "optB88-vdW single point on a slab, with a search for lower electronic states, 2 runs (76 to 79 atoms): 71 to 118 s each on 16 vCPUs (AMD EPYC, Intel Xeon).", "RPBE single point on a slab, with a search for lower electronic states, 2 runs (76 to 79 atoms): 72 to 78 s each on 16 vCPUs (AMD EPYC).", "rev-vdW-DF2 force constants of an adsorbate by finite differences in the DFT code (79 atoms): 689 s on 16 vCPUs (Intel Xeon)."]}